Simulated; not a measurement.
{"formula": "Mo3Cr3B4", "space_group": "Amm2", "property": "relaxed structure and formation energy", "method": {"name": "r²SCAN", "program": "dft", "known_error": "On magnetic metals in our tests, it missed measured formation enthalpies by 0.08 eV per atom and volumes by 2% on average. Its competing phases and elements may have used any of our builds. Put on one zero, their energies agreed within 0.13 meV per atom in nine of ten, but about one magnetic run in fifty ended in another state."}, "notes": ["A learned potential took the relaxation's first steps, and DFT finished it. No distortion of lower symmetry was looked for, except any that an order of spins or orbitals brings, so the crystal may be unstable against one.", "The hull is built from a list of measured and predicted phases of these elements, in the same method. Most of those were relaxed by a learned potential and then loosely by DFT, which in a few left the potential's cell as it was.", "In our tests the cohesive energies of 22 transition metals missed by 0.4 eV per atom on average, and a compound carries its elements' errors in proportion.", "The states at the Fermi level are averaged over about 0.1 eV.", "A label such as Mo1 counts that element's sites, in the structure's order.", "The formation energy is relative to bcc Mo, antiferromagnetic bcc Cr and α-rhombohedral B.", "r²SCAN puts the magnetic metals Cr, Fe and Co too low in energy beside many of their compounds, so one that has been made can seem unstable, most of all where that element is among its competing phases. In our tests, the formation energies of CoSb, Co₂P, Zr₂Co, HfCo₂, FeGe, FeSi and Cr₃Si lay about 0.1 to 0.2 eV per atom above measured ones, but those of Pt's alloys with Cr or Fe (CrPt₃, FePt, FePt₃ and Fe₃Pt) lay about as far below.", "r²SCAN can give a metal moments that are too large, or that the real one lacks, and can choose the wrong order."], "caution": "Some of these results are doubtful; see the notes after them.", "values": {"formation_energy_eV_per_atom": -0.374, "energy_above_hull_meV_per_atom": 32, "cohesive_energy_eV_per_atom": 5.59, "band_gap_eV": 0.0, "states_at_fermi_level_per_eV_per_atom": 0.5, "unenhanced_sommerfeld_coefficient_mJ_per_K2_per_mol_of_atoms": 1.17, "density_g_per_cm3": 7.9, "volume_Å3_per_atom": 10.24, "magnetic_order": "antiferromagnetic", "kind_of_order_is_decided_in_this_method": true, "net_moment_μB_per_formula_unit": 0.0, "dimensions_of_bonding": 3, "is_polar": true, "nearest_neighbours_Å": {"B–B": 1.81, "Cr–B": 2.25, "Mo–B": 2.31}, "neighbours": {"Mo1": "6 B (2 at 2.31 and 4 at 2.32 Å), 5 Cr (4 at 2.64 and 1 at 2.86 Å) and 6 Mo (2 at 2.98, 2 at 3.01 and 2 at 3.10 Å)", "Mo2": "6 B (2 at 2.31, 2 at 2.32 and 2 at 2.33 Å), 6 Cr (4 at 2.61 to 2.63 and 2 at 2.98 to 3.00 Å) and 5 Mo at 2.89 to 3.10 Å", "Cr1": "6 B (2 at 2.25 and 4 at 2.27 Å), 4 Cr at 2.62 Å and 5 Mo (1 at 2.86, 2 at 2.98 and 2 at 3.00 Å)", "Cr2": "4 B at 2.26 to 2.38 Å, 6 Mo (2 at 2.61, 2 at 2.63 and 2 at 2.64 Å) and 2 Cr at 2.62 Å", "B1": "1 B at 1.90 Å, 6 Mo at 2.31 Å and 2 Cr at 2.33 Å", "B2 and B3": "1 B at 1.81 to 1.90 Å, 4 Cr at 2.25 to 2.38 Å and 4 Mo at 2.32 to 2.33 Å"}, "lowest_mixture_of_other_formulas": [{"formula": "Mo2CrB2", "space_group": "P4/mbm", "share_of_atoms": 0.75, "formation_energy_eV_per_atom": -0.428, "structure_is_from": "the Materials Project"}, {"formula": "CrB", "space_group": "I4_1/amd", "share_of_atoms": 0.2, "formation_energy_eV_per_atom": -0.424, "structure_is_from": "the Materials Project"}, {"formula": "Cr", "share_of_atoms": 0.05}], "energy_above_that_mixture_meV_per_atom": 32}, "structure": {"cell": {"a": 3.101, "b": 8.149, "c": 8.1}, "sites": [["Mo", "2a", 0, 0, 0], ["Mo", "4d", 0, 0.1775, 0.3261], ["Cr", "2a", 0, 0, 0.6472], ["Cr", "4e", 0.5, 0.2484, 0.5754], ["B", "2b", 0.5, 0, 0.2117], ["B", "2b", 0.5, 0, 0.4461], ["B", "4e", 0.5, 0.1111, 0.8178]], "relaxed_in": "r²SCAN", "before_relaxation": {"source": "a calculated one from the Alexandria database", "space_group": "Amm2", "cell": {"a": 3.079, "b": 8.186, "c": 8.145}, "sites": [["Mo", "2a", 0, 0, 0], ["Mo", "4d", 0, 0.1782, 0.3275], ["Cr", "2a", 0, 0, 0.6494], ["Cr", "4e", 0.5, 0.2466, 0.5769], ["B", "2b", 0.5, 0, 0.2117], ["B", "2b", 0.5, 0, 0.4486], ["B", "4e", 0.5, 0.1113, 0.8179]]}}, "notes_on_the_results": {"notes": ["Learned potentials relaxed some other structures of this formula and put them higher, and DFT didn't calculate them, so one may still be lower.", "The relaxed crystal is itself among the listed phases, one from Alexandria."]}, "run_times": {"relaxation_and_ground_state": ["The learned potential PET-OMat, first guess at the structure, which DFT may not use (10 atoms): 10 s on 4 vCPUs (Intel Xeon).", "r²SCAN single point, 9 runs (10 atoms): from 10 s (448 k-points, light settings) to 31 s (448 k-points, spin-polarised, light settings) on 4 vCPUs, summing to 3.2 min.", "r²SCAN single point, 14 runs (spin-polarised): from 15 s (10 atoms, 448 k-points, light settings) to 82 s (20 atoms, 256 k-points, light settings) on 16 vCPUs (AMD EPYC), summing to 7.1 min.", "r²SCAN relaxation, 7 runs (spin-polarised): from 18 s (10 atoms, 350 k-points, 6 steps) to 48 s (20 atoms, 450 k-points, 6 steps) on 16 vCPUs (AMD EPYC), summing to 3.7 min.", "r²SCAN single point (20 atoms, 256 k-points, spin-polarised, light settings): 4.9 min on 16 vCPUs (AMD EPYC).", "r²SCAN single point with band energies (20 atoms, 450 k-points, bands at 191 k-points, spin-polarised): 52 s on 16 vCPUs (AMD EPYC).", "Together these used 4.7 vCPU-hours."]}}